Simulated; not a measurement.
{"formula": "Na2CeSbTe4", "space_group": "P2/m", "property": "band gap", "method": {"name": "HSE06, without phonons or spin–orbit coupling", "program": "dft", "known_error": "We have no test on such magnets, and in our tests on 44 magnetic insulators of 3d metals HSE06 missed the measured gap by 0.7 eV on average."}, "notes": ["The least direct gap is taken within one spin.", "Spin–orbit coupling, which is left out, may narrow this gap.", "In our tests on 257 tellurides, it took 0.2 eV off the gap in the median, and up to 0.6.", "HSE06 with spin–orbit coupling isn't set up here for magnets.", "Coordinates of k are in the reciprocal axes of the conventional cell.", "The remaining notes are on the crystal's structure and ground state.", "r²SCAN leaves the 4f electron of trivalent Ce at the Fermi level, which can make an insulator a metal. A partly filled 4f shell has several states in r²SCAN, and a calculation can end in one that is up to 0.1 eV per atom above the lowest.", "r²SCAN+rVV10 can choose the wrong magnetic order, or give one to a crystal that really has none."], "caution": "The crystal's structure or ground state is in some doubt; see the notes after the results.", "values": {"band_gap_eV": 1.36, "gap_type": "indirect", "valence_top_at": "zone-boundary point k = (0, 0.5, 0)", "conduction_bottom_at": "zone-boundary point k = (0, 0, 0.5)", "least_direct_gap_eV": 1.81, "least_direct_gap_at": "zone-boundary point k = (0.5, 0, 0)", "band_gap_with_spin_orbit_eV": null}, "structure": {"cell": {"a": 7.827, "b": 4.463, "c": 7.84, "beta": 109}, "sites": [["Na", "1a", 0, 0, 0], ["Na", "1e", 0.5, 0.5, 0], ["Ce", "1f", 0, 0.5, 0.5], ["Sb", "1g", 0.5, 0, 0.5], ["Te", "2m", 0.2569, 0, 0.7413], ["Te", "2n", 0.2633, 0.5, 0.264]], "relaxed_in": "r²SCAN+rVV10", "starting_structure": "a calculated one from the Alexandria database"}, "ground_state": {"method": "r²SCAN+rVV10", "program": "dft", "energy_above_hull_meV_per_atom": 14, "band_gap_eV": 0.54, "magnetic_order": "ferromagnetic", "kind_of_order_is_decided_in_this_method": false}, "notes_on_the_results": {"notes": ["Both edges belong to the majority spin.", "The remaining notes are on the crystal's structure and ground state.", "The magnetic order is undecided, since the states that were compared may fill their orbitals differently."]}, "run_times": {"this_property": ["HSE06 single point with band energies (8 atoms, 45 k-points, bands at 8 k-points, spin-polarised): 17 min on 16 vCPUs (Intel Xeon)."]}}